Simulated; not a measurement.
{"formula": "Li2BaSi", "space_group": "Pmmn", "property": "Seebeck coefficient against doping and temperature", "of": {"carriers": "holes"}, "method": {"name": "Boltzmann equation at a constant relaxation time, on HSE06's bands with spin–orbit coupling, as our own script fitted them to its levels and r²SCAN's", "program": "The DFT code and BoltzTraP2 26.3.1", "known_error": "In our tests on five undoped semimetals at 300 K, it had the wrong sign in two, and missed the measured coefficients by 8 to 79 μV/K, while it gave another, Fe₂VAl, a false gap of about 1 eV. In later tests with the DFT code on ScAs and WSi₂, whose bands overlap by over 1 eV, it had the right signs, and missed their small coefficients by up to 7 μV/K. Our only test on a doped crystal whose bands overlap by over 0.1 eV in r²SCAN was Cu₃SbSe₄, which is really a semiconductor, and there it missed measured coefficients by up to 370 μV/K."}, "notes": ["BoltzTraP2 interpolated the bands from 304 k-points that symmetry leaves distinct, and misses further points near the edges by about 2 meV.", "Each mass is that of one parabolic band with as many holes and the same conductivity or Seebeck coefficient. Those are of the holes alone, and count the undoped crystal's own among them.", "While one sign of carrier conducts, the coefficient depends on how the relaxation time changes with energy, and not on its length. The second set of values has scattering in proportion to the density of states, which in doped crystals missed measurements by more, nearly always falling short, and sometimes had the wrong sign. Among undoped semimetals it had the measured sign in CoSi, NbP, NbAs, TaAs and ScAs, but on r²SCAN's bands not in Fe₂VAl.", "Doping only moves the Fermi level in the static crystal's bands, which is crude at 10²¹ per cm³. Phonon drag and polarons are left out, and whether the crystal can be so doped or so heated isn't calculated."], "caution": "Some of these results are doubtful; see the notes after them.", "structure": {"origin_choice": 2, "cell": {"a": 4.665, "b": 6.731, "c": 6.305}, "sites": [["Li", "4e", 0.25, 0.0501, 0.0887], ["Ba", "2a", 0.25, 0.25, 0.5956], ["Si", "2b", 0.25, 0.75, 0.8085]], "relaxed_in": "r²SCAN", "starting_structure": "a measured one from the Crystallography Open Database"}, "values": {"net_doping_per_cm3": [1e+18, 1e+19, 1e+20, 1e+21], "seebeck_coefficient_microvolt_per_K": {"300 K": [23, 28, 59, 15], "600 K": [21, 26, 62, 30], "900 K": [16, 19, 51, 48]}, "seebeck_coefficient_with_scattering_by_density_of_states_microvolt_per_K": {"300 K": [-14, -7, 47, 5], "600 K": [-9, -5, 33, 9], "900 K": [-5, -3, 22, 12]}, "seebeck_coefficient_by_axis_microvolt_per_K": {"a": {"300 K": [78, 80, 84, 14], "600 K": [90, 93, 106, 28], "900 K": [88, 90, 105, 44]}, "b": {"300 K": [87, 89, 85, 16], "600 K": [86, 90, 103, 34], "900 K": [76, 79, 98, 55]}, "c": {"300 K": [-116, -120, -155, 27], "600 K": [-147, -150, -178, 83], "900 K": [-160, -162, -182, 126]}}, "conductivity_over_relaxation_time_1e18_per_ohm_m_s": {"300 K": [6.6, 6.7, 8.6, 44], "600 K": [9.7, 9.7, 11, 43], "900 K": [13, 13, 14, 41]}, "conductivity_over_relaxation_time_by_axis_1e18_per_ohm_m_s": {"a": {"300 K": [10, 10, 16, 94], "600 K": [15, 15, 20, 91], "900 K": [20, 20, 25, 86]}, "b": {"300 K": [3.9, 4.1, 6.7, 36], "600 K": [5.9, 6.0, 8.1, 36], "900 K": [8.1, 8.3, 9.9, 34]}, "c": {"300 K": [5.8, 5.5, 2.7, 1.3], "600 K": [8.4, 8.0, 5.1, 1.5], "900 K": [11, 11, 7.8, 2.2]}}, "undoped_seebeck_coefficient_microvolt_per_K": {"300 K": 22, "600 K": 20, "900 K": 15}, "undoped_seebeck_coefficient_with_scattering_by_density_of_states_microvolt_per_K": {"300 K": -15, "600 K": -10, "900 K": -5}, "undoped_seebeck_coefficient_by_axis_microvolt_per_K": {"a": {"300 K": 78, "600 K": 90, "900 K": 88}, "b": {"300 K": 87, "600 K": 86, "900 K": 76}, "c": {"300 K": -116, "600 K": -147, "900 K": -159}}, "undoped_conductivity_over_relaxation_time_1e18_per_ohm_m_s": {"300 K": 6.6, "600 K": 9.7, "900 K": 13}, "undoped_conductivity_over_relaxation_time_by_axis_1e18_per_ohm_m_s": {"a": {"300 K": 10, "600 K": 15, "900 K": 20}, "b": {"300 K": 3.9, "600 K": 5.9, "900 K": 8.1}, "c": {"300 K": 5.9, "600 K": 8.4, "900 K": 11}}, "undoped_carriers_of_each_sign_per_cm3": {"300 K": 5.5e+19, "600 K": 8.5e+19, "900 K": 1.2e+20}, "fermi_level_below_the_valence_band_top_eV": {"300 K": [0.03, 0.04, 0.08, 0.4], "600 K": [0.03, 0.03, 0.07, 0.4], "900 K": [0.02, 0.03, 0.07, 0.38]}, "conductivity_mass_in_electron_masses": {"300 K": [0.45, 0.45, 0.46, 0.64], "600 K": [0.48, 0.48, 0.49, 0.66], "900 K": [0.52, 0.52, 0.53, 0.69]}, "seebeck_mass_in_electron_masses": {"300 K": [0.96, 0.96, 0.91, 0.5], "600 K": [0.85, 0.85, 0.83, 0.51], "900 K": [0.77, 0.77, 0.76, 0.56]}, "highest_power_factor_over_relaxation_time_1e10_W_per_m_K2_s": {"300 K": 4.7, "600 K": 10, "900 K": 14}, "doping_at_that_power_factor_per_cm3": {"300 K": 2e+20, "600 K": 3e+20, "900 K": 5e+20}, "seebeck_coefficient_at_that_power_factor_microvolt_per_K": {"300 K": 60, "600 K": 73, "900 K": 75}, "overlap_of_these_bands_eV": 0.08}, "ground_state": {"method": "r²SCAN", "program": "dft", "energy_above_hull_meV_per_atom": 0, "magnetic_order": "none"}, "notes_on_the_results": {"notes": ["The bands are r²SCAN's, corrected by a fit to HSE06's own levels at 78 k-points. Near the edges the fit misses a point that is left out of it by about 8 meV, on average.", "The bands have an overlap of 0.08 eV, against an overlap of 0.16 eV in r²SCAN with spin–orbit coupling. A narrow gap or an overlap can change much with the method, and these results with it.", "Within 0.3 eV of their top, the valence bands have maxima at a point near k = (0, 0, 0.27) (2 valleys). Here k is in the reciprocal axes of the conventional cell. Valleys with a barrier of under 15 meV between them count as one.", "If the real crystal has a gap, even HSE06 may leave it too narrow or closed, since the structure was relaxed without one, which can move the bonds that set it.", "The undoped crystal's own electrons and holes change the coefficient by 10 μV/K or more up to 10²⁰ per cm³ at 300 K, up to 10²⁰ at 600 K and up to 10²⁰ at 900 K, and the second set's often at heavier doping and lower temperature too. Those values hang on the overlap, and on giving electrons and holes the same relaxation time.", "The undoped values hang on the overlap, and the coefficient above all on the assumption that electrons and holes have the same relaxation time. At 300, 600 and 900 K the two sets disagree even in its sign, so the bands alone don't settle it.", "The values without an axis are for grains of all orientations side by side. It can conduct under 5% as well along c as it does at best, so the coefficient there is of little use, and a few carriers of the other sign can set it.", "The highest power factor is sought among the dopings of 10¹⁷ to 10²¹ per cm³ that give the coefficient the carriers' own sign, and leave the Fermi level within 0.5 eV of the overlap. At 300, 600 and 900 K its coefficient is under 100 μV/K in size, so the carriers' own conduction of heat would leave a poor thermoelectric.", "The remaining notes are on the crystal's structure and ground state.", "The ground state's bands, in r²SCAN, touch or overlap only slightly, and that functional can close a real gap."]}, "run_times": {"this_property": ["r²SCAN+SOC single point with band energies, 5 runs (8 atoms, 280 k-points): from 8 s (bands at 16 k-points) to 40 s (bands at 197 k-points) on 16 vCPUs, summing to 1.8 min.", "Gaussian-process model of a hybrid's correction to the bands, 4 runs: 1 to 2 s each on 4 vCPUs (AMD EPYC), summing to 7 s.", "HSE06+SOC single point with band energies, 3 runs (8 atoms, 54 k-points, light settings): from 84 s to 2.0 min (both of those: bands at 19 k-points) on 16 vCPUs (Intel Xeon), summing to 5.2 min.", "BoltzTraP2, band interpolation and Boltzmann transport (8 atoms, 8 bands, 304 irreducible k-points): 16 s on 4 vCPUs (AMD EPYC).", "BoltzTraP2, band interpolation and search for valleys (8 atoms, 8 bands, 304 irreducible k-points): 10 s on 4 vCPUs (AMD EPYC).", "Together these used 1.9 vCPU-hours."]}}